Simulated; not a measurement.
{"formula": "C8H14N4O4S2Zn", "space_group": "C2/c", "property": "Bader charges", "method": {"name": "r²SCAN+rVV10, with Bader's analysis of the density", "program": "our DFT code", "known_error": "In our tests on over 100 crystals, our DFT code's and VASP's mean charges of an element differed by 0.01 e in the median, and by about 0.3 e at most, in perchlorates, where our DFT code's match a calculation with all the electrons."}, "notes": ["Sites are numbered by element in the order of the structure's list, and are given only where an element's atoms differ by 0.05 e or more.", "A Bader charge is not an oxidation state: in a salt it's usually smaller, and in an alloy it also counts how the atoms share the space.", "Our own script averages the atoms' charges, and gives any maximum of the density on a bond between two like atoms of a non-metal or metalloid to those atoms.", "The remaining notes are on the crystal's structure and ground state.", "The gap in r²SCAN+rVV10 is typically 20 to 30% too narrow, by our tests."], "values": {"mean_charges_e": {"Zn": 1.14, "C": 0.77, "O": -1.26, "N": -1.31, "H": 0.25, "S": -0.23}, "charges_of_unlike_sites_e": {"C1": 1.06, "C2": 0.34, "C3": 1.71, "C4": -0.03, "H1": 0.51, "H2": 0.05, "H3": 0.46, "H4": 0.05, "H5": 0.52, "H6": 0.06, "H7": 0.07}, "mean_basin_volumes_Å3": {"Zn": 11.5, "C": 8.1, "O": 15.9, "N": 15.1, "H": 4.8, "S": 30.0}}, "structure": {"cell": {"a": 14.661, "b": 8.935, "c": 11.747, "beta": 113.98}, "sites": [["Zn", "4e", 0, 0.0358, 0.25], ["C", "8f", 0.0315, 0.2736, 0.4659], ["C", "8f", 0.1087, 0.3913, 0.6716], ["C", "8f", 0.1843, 0.0719, 0.9115], ["C", "8f", 0.2396, 0.32, 0.01], ["O", "8f", 0.0957, 0.1212, 0.8473], ["O", "8f", 0.209, 0.0611, 0.4105], ["N", "8f", 0.0334, 0.3002, 0.578], ["N", "8f", 0.1004, 0.3331, 0.4333], ["H", "8f", 0.016, 0.2414, 0.8981], ["H", "8f", 0.0849, 0.4113, 0.7467], ["H", "8f", 0.1011, 0.2972, 0.3517], ["H", "8f", 0.1165, 0.4988, 0.6322], ["H", "8f", 0.1677, 0.3717, 0.4983], ["H", "8f", 0.1815, 0.3358, 0.7099], ["H", "8f", 0.1639, 0.3623, 0.9663], ["S", "8f", 0.0684, 0.1712, 0.1376]], "relaxed_in": "r²SCAN+rVV10", "starting_structure": "a measured one from the Crystallography Open Database"}, "ground_state": {"method": "r²SCAN+rVV10", "program": "our DFT code", "energy_above_hull_meV_per_atom": 155, "magnetic_order": "none"}, "notes_on_the_results": {"notes": ["The basins leave out 7% of the cell, where the density is under 0.001 electrons per bohr³.", "The remaining notes are on the crystal's structure and ground state.", "Its volume ends 7% smaller than in the measured structure from which it began. The calculation leaves out thermal and zero-point expansion."]}, "run_times": {"this_property": ["Our DFT code, r²SCAN+rVV10 single point with Bader charges (66 atoms, 60 k-points): 42 s on 16 vCPUs (AMD EPYC)."]}}